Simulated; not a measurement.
{"formula": "K2Li2US4", "space_group": "C2/m", "property": "magnetic ordering temperature, exchange couplings and magnons", "method": {"name": "r²SCAN fit to collinear orders' energies, with a classical Monte Carlo", "program": "The DFT code and UppASD 6.0.2", "known_error": "Our tests had too few crystals with such spins to give its error."}, "notes": ["These values belong to the calculated collinear order, which may well not be the real one, and another order would have others.", "The couplings are from the energies of collinear orders, with the relaxed crystal held. 14 runs were made, in cells of up to 36 atoms. The k-meshes have 24 to 60 points.", "The Curie–Weiss temperature is much rougher than an ordering temperature, and can have the wrong sign where couplings compete.", "With the same couplings, quantum spins S would have mean-field and Curie–Weiss temperatures (S + 1)/S times as large as these classical ones.", "The remaining notes are on the crystal's structure and ground state.", "A partly filled 5f shell has several states in r²SCAN, and a calculation can end in one that is up to 0.1 eV per atom above the lowest, with another gap and another ranking of the magnetic orders.", "The ground state's moments on uranium are the spins alone, without the orbital moments that spin–orbit coupling brings. The real moments on uranium, and their order, may be quite different, or they may vanish.", "r²SCAN puts the filled 5f levels of uranium too high and the empty ones too low, so the real gap may be much wider than r²SCAN's.", "With spin–orbit coupling a gap in r²SCAN is usually too narrow, so it needn't be nearer the real one than the gap without.", "r²SCAN can choose the wrong magnetic order, or give one to a crystal that really has none."], "caution": "Some of these results are doubtful; see the notes after them.", "structure": {"cell": {"a": 14.738, "b": 4.099, "c": 7.461, "beta": 110.47}, "sites": [["K", "4i", 0.1374, 0, 0.5624], ["Li", "4i", 0.3173, 0, 0.011], ["U", "2a", 0, 0, 0], ["S", "4i", 0.1954, 0, 0.1685], ["S", "4i", 0.4829, 0, 0.2314]], "relaxed_in": "r²SCAN", "starting_structure": "a calculated one from the Alexandria database"}, "values": {"curie_temperature_K": null}, "ground_state": {"method": "r²SCAN", "program": "dft", "energy_above_hull_meV_per_atom": 5, "magnetic_order": "ferromagnetic", "kind_of_order_is_decided_in_this_method": false}, "notes_on_the_results": {"notes": ["Because of the f moments of U, none of the figures below is given as a value.", "They are fitted to E = −Σ J e·e over pairs of unit vectors, so a positive J favours parallel spins. There are 4 couplings, out to 8.2 Å, which take in those of longer bonds. Of the couplings, 2 are too small to tell from none, and taken as none. The fit misses the energies by 0.12 meV per spin, where those energies span 17 meV per spin. The spins are U 2.0 μB, by the orders' net moments. Spin–orbit coupling is left out, and the functional describes the f moments of U badly, so what follows may be far from the truth.", "The chief couplings in meV, each with the first atom's number of such neighbours: U–U +8.5 (2 at 4.10 Å), +0.27 (2 at 8.20 Å).", "All of one atom's couplings add up to: U +17.5 meV.", "In the model this order is stable against every small turn, so no spiral, canting or other order lies lower.", "In a classical Monte Carlo (UppASD) it orders at 2.1 K, against 68 K in mean field. Its couplings of over a twentieth of the strongest join the spins only into chains. The Monte Carlo's figure then rests on what little holds the order together, and on the shape of the sample that was simulated, so it isn't given as a value. Whether and where the real crystal orders would also depend on quantum fluctuations and on the anisotropy, which is left out. The Curie–Weiss temperature is +68 K for these classical spins.", "Magnons, by UppASD's linear spin-wave theory without anisotropy: their band is 34 meV wide, and some spins twist almost freely, at least in one direction, so no stiffness is given for the long waves.", "The remaining notes are on the crystal's structure and ground state.", "The magnetic order is undecided, since the lowest states are too close to rank with confidence."]}, "run_times": {"this_property": ["r²SCAN single point, 14 runs (spin-polarised): from 10 s (18 atoms, 54 k-points) to 91 s (36 atoms, 24 k-points) on 16 vCPUs (Intel Xeon), summing to 8.6 min.", "UppASD, classical Heisenberg Monte Carlo temperature scan with the model's ground state and spin waves (1 spin and 2 couplings per cell, supercells of some thousands of spins): 20 s on 16 vCPUs (Intel Xeon).", "Together these used 2.4 vCPU-hours."]}}